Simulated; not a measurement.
{"formula": "Ag2SeO4", "space_group": "Fddd", "property": "surface energy and band edges", "of": {"face": "(0 0 1)", "termination": "2 O, with Ag2Se at 0.95 Å beneath it as cut"}, "method": {"name": "r²SCAN on a slab, with HSE06 for the band edges that are marked so", "program": "dft", "known_error": "In our tests on ten faces, ionisation energies were on average 0.4 eV off in HSE06 and 0.8 in r²SCAN, and up to 1.1 and 1.7 too low (MgO), and seven faces' affinities 0.3 and 0.4 eV off on average, and up to 0.9 and 1.2; the surface energy is untested."}, "notes": ["The cut breaks 12.4 Ag–O (2.35 Å) bonds per nm², for the two new faces together.", "The slab is bare and stoichiometric. A learned potential (PET-OMat) chose its cut and starting positions, from which r²SCAN relaxed it, with its middle held. A reconstruction may have been missed.", "The remaining notes are on the crystal's structure and ground state.", "r²SCAN puts Cu's and Ag's filled d levels too high, so such a compound's gap is typically 0.8 to 1.5 eV too narrow, and can close."], "caution": "Some of these results are doubtful; see the notes after them.", "values": {"surface_energy_J_per_m2": 0.35, "ionisation_energy_eV": 6.65, "electron_affinity_eV": 5.74, "ionisation_energy_hse06_eV": 7.54, "electron_affinity_hse06_eV": 5.35, "gap_at_face_eV": 0.91, "tensile_surface_stress_averaged_over_directions_N_per_m": 0.2, "outer_atoms_move_out_from_slab_middle_A": {"O": {"least": -0.03, "greatest": 0.14}}}, "structure": {"origin_choice": 2, "cell": {"a": 5.818, "b": 11.063, "c": 12.824}, "sites": [["Ag", "16f", 0.125, 0.427, 0.125], ["Se", "8a", 0.125, 0.125, 0.125], ["O", "32h", 0.0347, 0.2856, 0.4492]], "relaxed_in": "r²SCAN", "starting_structure": "a measured one from the Crystallography Open Database", "slab": {"atoms": 84, "thickness_A": 19.2, "surface_cell": {"a": 5.82, "b": 11.06, "gamma": 90.0}}}, "ground_state": {"method": "r²SCAN", "program": "dft", "energy_above_hull_meV_per_atom": 0, "magnetic_order": "none"}, "notes_on_the_results": {"notes": ["Relaxing doubles the face's cell.", "It moves Ag atoms by up to 1.7 Å, so the values are of a face that has rearranged, and may no longer end as it was cut.", "The remaining notes are on the crystal's structure and ground state.", "Its cell's b ends 6% longer than in the measured structure from which it began, which is beyond the usual error."]}, "run_times": {"this_property": ["The learned potential PET-OMat, first guess at the structure, which DFT may not use (14 atoms): 12 s on 4 vCPUs (AMD EPYC).", "The learned potential PET-OMat, screening and relaxations of candidate slabs, 3 runs (at most 128 atoms): from 98 s (1 face) to 17 min (14 faces) on 16 vCPUs (AMD EPYC), summing to 22 min.", "r²SCAN relaxation in a fixed cell, 6 runs (cell with vacuum): from 26 s (28 atoms, 16 k-points, 6 steps) to 2.5 min (84 atoms, 8 k-points, 7 steps) on 16 vCPUs (AMD EPYC), summing to 8.0 min.", "r²SCAN single point, 9 runs: from 14 s (42 atoms, 9 k-points, cell with vacuum) to 1.8 min (84 atoms, 15 k-points, cell with vacuum) on 16 vCPUs (AMD EPYC), summing to 6.2 min.", "r²SCAN single point, 3 runs: from 21 s (28 atoms, 9 k-points, cell with vacuum) to 29 s (14 atoms, 160 k-points) on 4 vCPUs (AMD EPYC), summing to 75 s.", "r²SCAN single point with band energies, 3 runs (cell with vacuum): from 48 s (42 atoms, 20 k-points, bands at 29 k-points) to 3.2 min (84 atoms, 15 k-points, bands at 22 k-points) on 16 vCPUs (AMD EPYC), summing to 5.2 min.", "r²SCAN single point with band energies (14 atoms, 5×5×5 k-mesh, bands at 1 k-point): 17 s on 4 vCPUs (AMD EPYC).", "HSE06 single point with band energies (14 atoms, 5×5×5 k-mesh, bands at 2 k-points): 50 s on 16 vCPUs (AMD EPYC).", "HSE06 single point, 3 runs (cell with vacuum): from 4.6 min (28 atoms, 9 k-points) to 27 min (56 atoms, 6 k-points) on 16 vCPUs (AMD EPYC), summing to 57 min.", "Together these used 27 vCPU-hours.", "These runs were for 3 cuts of its faces together."]}}